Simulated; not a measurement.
{"material": "amorphous Zn₅₅In₂₄Ga₂₁ oxide", "nominal_atomic_percent": {"Ga": 9.44, "In": 10.79, "O": 55.06, "Zn": 24.72}, "how_its_cells_were_made": "The learned potential PET-MAD-S 1.6 cooled 6 melts of about 99 atoms (starting temperature 2800 to 3500 K) at 62 to 77 K/ps, with its pressure corrected to DFT's, to 45% of their starting temperature, and then to 300 K in a few ps. VASP, in r²SCAN+rVV10 without spin, then relaxed each glass's atoms and volume at 0 K. Springs kept the hot anions from pairing. So fast a quench leaves more disorder than a real glass has, and the composition may really crystallise or unmix.", "cell": "Number 3 of 6. One cell's values scatter about the glass's.", "atoms_in_the_cell": {"Ga": 9, "In": 11, "O": 55, "Zn": 25}, "structure": {"method": "A learned potential's quench, last relaxed in r²SCAN+rVV10 by our DFT code.", "cubic_cell_side_angstrom": 10.791, "positions_angstrom": {"Ga": [[10.15, 2.22, 6.56], [6.41, 0.95, 0.24], [4.55, 6.23, 6.13], [10.05, 6.84, 5.57], [2.01, 5.32, 10.59], [2.74, 10.46, 3.68], [7.4, 3.48, 9.17], [2.82, 7.84, 0.63], [10.31, 7.49, 0.76]], "In": [[5.3, 2.09, 3.33], [0.3, 5.49, 2.9], [0.24, 0.1, 1.02], [4.48, 5.48, 2.48], [10.32, 4.98, 8.88], [8.11, 6.79, 2.79], [1.33, 2.28, 9.51], [4.25, 0.98, 8.46], [7.8, 8.78, 10.47], [5.2, 10.71, 5.65], [10.61, 1.87, 3.61]], "O": [[0.5, 1.1, 5.58], [8.49, 6.06, 4.81], [4.63, 8.87, 4.67], [2.17, 0.79, 8.09], [2.04, 1.49, 0.65], [7.22, 10.31, 1.0], [4.3, 9.85, 7.46], [1.16, 3.61, 3.2], [8.76, 1.04, 6.97], [9.4, 2.96, 5.01], [3.48, 2.85, 9.29], [1.06, 0.12, 2.99], [1.7, 5.2, 8.71], [10.75, 0.64, 9.74], [6.27, 7.73, 9.37], [4.03, 10.48, 2.37], [9.18, 0.19, 4.06], [10.15, 7.33, 2.64], [1.16, 8.66, 7.94], [6.52, 5.44, 2.28], [6.48, 0.57, 4.02], [0.67, 3.96, 10.77], [8.72, 9.44, 8.67], [7.59, 4.0, 7.45], [3.73, 5.84, 4.47], [2.31, 3.39, 6.27], [8.31, 7.0, 0.65], [0.8, 6.19, 4.83], [7.04, 8.52, 3.19], [9.85, 9.25, 0.59], [1.91, 9.23, 4.85], [6.23, 6.92, 6.37], [1.39, 6.58, 1.13], [3.35, 6.8, 9.95], [10.58, 6.88, 9.81], [9.58, 6.32, 7.33], [10.63, 3.05, 8.11], [3.35, 4.56, 0.86], [9.85, 1.73, 1.67], [5.36, 1.67, 6.89], [2.09, 9.45, 0.14], [4.92, 0.21, 10.22], [9.2, 4.65, 2.41], [4.05, 7.49, 1.92], [3.84, 3.48, 3.13], [6.58, 3.25, 4.66], [6.04, 4.53, 10.02], [5.71, 2.3, 1.25], [6.85, 9.6, 6.4], [3.52, 0.96, 4.76], [8.73, 4.27, 10.19], [9.88, 8.65, 5.78], [4.78, 4.93, 7.43], [7.43, 1.7, 9.65], [3.13, 7.24, 6.7]], "Zn": [[5.88, 8.7, 7.82], [8.69, 9.89, 6.64], [7.36, 5.3, 0.51], [7.87, 10.32, 2.84], [5.94, 3.44, 6.52], [2.4, 7.33, 4.79], [1.28, 10.1, 9.14], [3.07, 4.11, 7.81], [2.15, 7.06, 8.36], [5.11, 8.9, 2.76], [2.28, 1.49, 6.19], [2.37, 3.0, 1.78], [3.42, 0.11, 0.62], [8.15, 4.19, 4.04], [6.53, 8.25, 5.01], [2.64, 4.03, 4.58], [8.97, 0.66, 8.95], [10.09, 8.07, 8.33], [4.63, 3.36, 10.78], [9.73, 3.44, 0.89], [0.02, 9.97, 4.67], [7.89, 1.48, 5.11], [7.74, 5.78, 6.75], [2.66, 9.22, 6.7], [5.16, 6.14, 9.25]]}}, "density": {"method": "The volume that VASP's r²SCAN+rVV10 gave after the learned potential's quench.", "known_error": "It was 4% from the measured density (root mean square) in 45 oxide glasses and dense films.", "g_per_cm3": 5.82}, "thermal_conductivity": {"method": "Calculated by the harmonic theory of Allen and Feldman, in r²SCAN+rVV10 without spin, by our plane-wave PAW DFT code. That relaxed the cell's atoms again at its volume, to 0.003 eV/Å, and found its force constants by perturbation theory, at 500 eV and Γ. They were interpolated to 4×4×4 wavevectors, with the long-ranged forces of the Born charges. A mode's diffusivity sums its couplings to the others by the heat flux, and we gave that sum's delta function a Gaussian's standard deviation of 0.97 meV, which is four spacings of the lower half of the modes. The modes have Bose–Einstein statistics, and the structure is frozen at every temperature. Anharmonicity, the long free paths of sound waves, any electrons' heat and a film's interfaces are left out.", "known_error": "It usually reads low, and it failed its check on films. For about 55 bulk oxide glasses at room temperature, it gave a median 0.8 of the measured value, and 0.65 to 1.1 for eight in ten. About a quarter of those were measured as diffusivities, which we multiplied by our own heat capacities. For 19 oxide and nitride films the median was 0.8 too, but that range was 0.5 to 1.6, and it predicted the changes between one laboratory's films no better than assuming none. In–Zn and In–Ga–Zn oxides read 0.45 to 0.75, and no oxide of Hf or Zr could be checked. Other temperatures are nearly unchecked, and the cold values can be much lower still, as Si₃N₄'s was at 100 K.", "at_300_k_w_per_m_k": 0.747, "along_x_y_and_z_at_300_k_w_per_m_k": [0.71, 0.754, 0.775], "by_temperature_w_per_m_k": {"100 K": 0.446, "150 K": 0.57, "200 K": 0.652, "250 K": 0.708, "300 K": 0.747, "400 K": 0.793, "500 K": 0.818, "600 K": 0.833}}, "dielectric_response": {"method": "Perturbation theory in r²SCAN+rVV10 by our DFT code, on a shifted 2×2×2 mesh, with the ions' part from the harmonic modes at Γ. One soft mode can dominate that part in a cell.", "known_error": "These weren't themselves checked against measurements. In 356 oxide cells both constants were a median 2% above those of a method in VASP, whose static constant erred by about 25% against measured oxides. That one was 1.6 to 1.8 times too high for five of nine films with much La or Zr, and only 0.4 to 0.6 of the four highest measured constants, those of Nb₂O₅, SrTa₂O₆, LaLuO₃ and a bismuth borate.", "electronic_dielectric_constant": 4.15, "static_dielectric_constant": 12.7, "mean_born_charges_e": {"Ga": 2.83, "In": 3.17, "O": -2.06, "Zn": 2.12}}, "run_times": ["r²SCAN+rVV10 relaxation, perturbation theory with a field and Allen–Feldman sums in our DFT code (100 atoms): 596 s on 16 vCPUs (AMD EPYC)."]}